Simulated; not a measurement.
{"formula": "Sr5Ca3Si4", "space_group": "Pm", "property": "Pockels effect", "method": {"name": "r²SCAN perturbation theory for χ⁽²⁾, the Raman tensors, the Born charges and the vibrations at Γ, in a clamped cell at 0 K and at low optical frequency", "program": "The DFT code, with our own scripts for combining those by Veithen, Gonze and Ghosez's formula", "known_error": "The error of these figures isn't known, since our tests against measurement counted no such run."}, "caution": "Some of these results are doubtful; see the notes after them.", "values": {"largest_r_pm_per_V": null, "largest_n3r_pm_per_V": null, "largest_n3r_over_the_permittivity_along_the_field_pm_per_V": null}, "structure": {"cell": {"a": 8.112, "b": 4.983, "c": 9.218, "beta": 90.7}, "sites": [["Sr", "1a", 0, 0, 0], ["Sr", "1a", 0.1273, 0, 0.3999], ["Sr", "1a", 0.4943, 0, 0.1363], ["Sr", "1b", 0.4601, 0.5, 0.4981], ["Sr", "1b", 0.9493, 0.5, 0.649], ["Ca", "1a", 0.62, 0, 0.7482], ["Ca", "1b", 0.329, 0.5, 0.894], ["Ca", "1b", 0.8246, 0.5, 0.244], ["Si", "1a", 0.2434, 0, 0.7261], ["Si", "1a", 0.7327, 0, 0.4264], ["Si", "1b", 0.2084, 0.5, 0.2074], ["Si", "1b", 0.7077, 0.5, 0.9245]], "relaxed_in": "r²SCAN", "starting_structure": "a calculated one from the Materials Project"}, "ground_state": {"method": "r²SCAN", "program": "dft", "energy_above_hull_meV_per_atom": 4, "magnetic_order": "none"}, "notes_on_the_results": {"notes": ["This run failed a check, so its figures are only in these notes, as calculated, and aren't given as values. In r²SCAN the least direct gap is only 0.67 eV, under our limit of 0.7 eV, below which a response of third order depends strongly on the gap, and may not be converged.", "The electrons' response keeps r²SCAN's own gap, which is about 0.7 eV on its k-mesh, though a mesh can miss the band edges. The cell is clamped, as above its acoustic resonances, so the part that a piezoelectric strain adds is left out.", "r in pm/V, with its electrons' and its ions' parts in brackets, and x, y and z along a, b and c: r₁₁ = +1.71 (+0.77, +0.94), r₄₂ = −0.76 (−0.72, −0.05), r₂₃ = −0.46 (−0.69, +0.23), r₆₂ = −0.34 (−0.25, −0.09), r₂₁ = +0.32 (−0.25, +0.56), r₃₃ = −0.22 (−0.26, +0.04), and the other independent entries are smaller.", "The largest coefficient for any polarisation of the light and direction of the field is 1.73 pm/V, for light polarised along a and a field at θ = 84° from z and φ = 180° from x. The clamped permittivity along that field is 25.3.", "Of that coefficient, taken as positive, the electrons give +0.77 pm/V and the ions +0.95. The ions' largest parts come from the vibrations at 180 cm⁻¹ (+0.82 pm/V, with its kinetic energy 57% on Ca and 37% on Si) and 164 cm⁻¹ (−0.43 pm/V, with 38% on Si, 32% on Ca and 31% on Sr).", "The electrons' refractive index n at low frequency is 3.464 for light polarised at θ = 11° from z and φ = 0° from x; 3.524 along b; 3.528 at θ = 79° from z and φ = 180° from x (x lies along a, and z is normal to a and b). A field E changes the refractive index n by −n³rE/2.", "The product n³r reaches 75.6 pm/V, for about the same light and field as r.", "The ratio of n³r to the clamped permittivity along the field reaches 3.00 pm/V, for about the same light and field as r.", "The remaining notes are on the crystal's structure and ground state.", "At its size, the gap in r²SCAN is typically 20 to 40% too narrow, by our tests, and can be under half the real one."]}, "run_times": {"this_property": ["r²SCAN DFPT Raman tensors and χ⁽²⁾ with their ground state (12 atoms, 45 k-points, 250-point k-mesh for the density and further k-points of its own for the field's response): 37 min on 16 vCPUs (Intel Xeon).", "r²SCAN DFPT Γ-point phonons, permittivity and Born charges with their ground state (12 atoms, 96 k-points, further k-points of its own for the field's response): 10 s on one H100 GPU.", "Together these used 9.9 vCPU-hours and 10 s of an H100."]}}